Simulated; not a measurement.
{"formula": "BaSO4", "space_group": "Pnma", "property": "relaxed structure and ground state", "method": {"name": "BLYP", "program": "dft", "in_general": "The crystal is relaxed with density functional theory in a plane-wave PAW code, using BLYP, a GGA functional, with spin. DFT starts from a learned potential's guess (PET-MAD or PET-OMat) where that lies near the starting structure, and from the starting structure too where the guess goes far. A few collinear magnetic orders are tried wherever a moment survives, and the relaxation keeps the starting symmetry unless such an order lowers it. All this is at 0 K, for perfectly ordered crystals, without zero-point energy, spin–orbit coupling, a Hubbard U or long-range dispersion forces."}, "values": {"volume_Å3_per_atom": 15.73, "density_g_per_cm3": 4.11, "formation_energy_eV_per_atom": -2.185, "band_gap_eV": 5.83, "least_direct_gap_eV": 5.9, "magnetic_order": "none"}, "structure": {"cell": {"a": 9.073, "b": 5.664, "c": 7.344}, "sites": [["Ba", "4c", 0.1864, 0.25, 0.1561], ["S", "4c", 0.0603, 0.25, 0.6885], ["O", "4c", 0.1789, 0.25, 0.5464], ["O", "4c", 0.4099, 0.25, 0.8916], ["O", "8d", 0.079, 0.0337, 0.808]], "relaxed_in": "BLYP", "starting_structure": "a measured one from the Crystallography Open Database", "before_relaxation": {"space_group": "Pnma", "cell": {"a": 8.881, "b": 5.454, "c": 7.157}, "sites": [["Ba", "4c", 0.1845, 0.25, 0.1584], ["S", "4c", 0.0625, 0.25, 0.691], ["O", "4c", 0.1824, 0.25, 0.5501], ["O", "4c", 0.412, 0.25, 0.8927], ["O", "8d", 0.0806, 0.0301, 0.8111]]}}, "measured": ["Measured at 293 K: a = 8.881 Å, b = 5.454 Å and c = 7.157 Å (Paulsen et al., Zeitschrift für Kristallographie - New Crystal Structures, 2023; COD 8107510). The relaxed volume is 8.9% larger. In the measured cell, the relaxed fractional coordinates put every atom within 0.05 Å of its measured place."], "notes_on_the_results": {"notes": ["Relaxed BaSO₄: space group Pnma, 24 atoms in the primitive cell, 15.73 Å³ per atom, 4.11 g/cm³", "Neighbours: Ba has 12 O at 2.81 to 3.43 Å. S has 4 O (1 at 1.49, 1 at 1.50 and 2 at 1.52 Å). O1 has 1 S at 1.50 Å and 3 Ba (1 at 2.87 and 2 at 3.19 Å). O2 has 1 S at 1.49 Å and 3 Ba (1 at 2.81 and 2 at 3.43 Å). O3 has 1 S at 1.52 Å and 3 Ba (1 at 2.89, 1 at 2.91 and 1 at 3.00 Å). The shortest Ba–S distance is 3.62 Å.", "Formation energy: −2.185 eV per atom, from bcc Ba (space group Im-3m), orthorhombic S₈ (space group Fddd) and O₂ molecules.", "Magnetism: no moments survive from a start with parallel spins.", "Band gap (BLYP): 5.83 eV, indirect, from a point near k = (0, 0, 0.36) to Γ. The least direct gap is 5.90 eV, at Γ. Here k is in the reciprocal axes of the conventional cell."]}, "run_times": {"this_calculation": ["The learned potential PET-MAD, first guess at the structure, which DFT may not use (24 atoms): 11 s on 4 vCPUs (Intel Xeon).", "BLYP single point, 2 runs (24 atoms): 15 s (96 k-points) and 20 s (36 k-points, spin-polarised) on 4 vCPUs (AMD EPYC).", "BLYP relaxation (24 atoms, 36 k-points, 10 steps): 60 s on 4 vCPUs (AMD EPYC).", "BLYP single point with band energies (24 atoms, 24 k-points, bands at 55 k-points): 7 s on 16 vCPUs (AMD EPYC).", "BLYP single point with band energies, 2 runs (24 atoms, 24 k-points): 7 s (bands at 7 k-points) and 11 s (bands at 22 k-points) on 4 vCPUs (AMD EPYC).", "Together these used 10 vCPU-minutes."]}}